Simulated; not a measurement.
{"material": "amorphous Si₈₁B₁₉ oxynitride with 55% N", "family": "silicate glasses and oxynitrides", "design": {"base": "Si", "second": "B", "second_percent": 19, "third": null, "third_percent": 0, "fourth": null, "fourth_percent": 0, "nitrogen": 55}, "nominal_atomic_percent": {"B": 7.62, "N": 32.95, "O": 26.96, "Si": 32.48}, "method": "One cell of this glass, which learned potentials quenched from the melt and DFT then relaxed. One cell's values scatter about the glass's. Springs kept the hot anions from pairing. So fast a quench leaves more disorder than a real glass has, and the composition may really crystallise or unmix. VASP then calculated the cells in r²SCAN+rVV10 at one k-point, without spin. A cell counts as relaxed if no force is over 0.15 eV/Å. A learned potential proposes how the ions follow a strain or a field, and directions in which it slides are pinned. That can leave one cell's modulus a fifth too high. The moduli are Voigt's averages, an upper bound. Neighbours are counted within 1.32 times the cation's usual distance to its three nearest anions, and their means are over the cations. The mean bond length averages each kind of bond's median. The formation energy is from the elements' crystals and molecules, whose runs had their own cutoff and k-meshes, with no correction. The electrons' responses are plain r²SCAN's. The spectrum is of independent electrons on a finer mesh, with the empty bands raised by HSE06's shift. Tauc's line is fitted where α is 30,000 to 200,000 per cm, and no gap is given where it ends well below the cells' lowest transitions. The index is at 633 nm, from ε∞ in a finite field, with that spectrum's dispersion.", "check_against_measurements": {"summary": "Against measurements on dense films and bulk glasses of oxides and oxynitrides, this method's mean error, and its root-mean-square error in a change, were: density 1% low and 5% (45 cases); Young's modulus 18% low and 21% (29 cases); index 1% high and 3% (34 cases); dielectric constant κ 3% low and 37% (76 cases); Tauc gap 13% low and 23% (31 cases, and 1 with no value). Over amorphous materials of all sorts, they were 1% high and 2% for 50 bond lengths, and 1% high and 13% for 53 coordination numbers. No formation energy or thermal conductivity was compared.", "properties": {"density": {"bar": "met", "least_change_taken_as_resolved": "12%"}, "Young's modulus": {"bar": "missed, with an error in a change of 21% (23% among films), against a bar of 11% and 64% for predicting no change", "least_change_taken_as_resolved": "26%"}, "refractive index": {"bar": "missed, with an error in a change of 4.1% among films, against a bar of 3.5% and 19% for predicting no change", "least_change_taken_as_resolved": "7%"}, "dielectric constant κ": {"bar": "missed, with an error in a change of 37% (45% among films), against a bar of 15% and 90% for predicting no change", "least_change_taken_as_resolved": "57%"}, "Tauc gap": {"bar": "missed, with an error in a change of 23%, against a bar of 9% and 39% for predicting no change", "least_change_taken_as_resolved": "26%"}, "mean bond length": {"bar": "missed, with an error in a change of 2.7% among films, against a bar of 2% and 22% for predicting no change", "least_change_taken_as_resolved": "4%"}, "mean coordination number": {"bar": "missed, with an error in a change of 13% (15% among films), against a bar of 10% and 69% for predicting no change", "least_change_taken_as_resolved": "17%"}}}, "caution": "Some of these results are doubtful; see the notes after them.", "atoms_in_the_cell": {"B": 8, "N": 34, "O": 27, "Si": 33}, "density_g_per_cm3": 2.765, "youngs_modulus_gpa": 171.389, "mean_coordination": 3.805, "mean_bond_length_angstrom": 1.662, "formation_energy_ev_per_atom": -1.744, "static_dielectric_constant": 6.48, "refractive_index": 1.82, "tauc_gap_ev": 4.675, "bulk_modulus_gpa": 110.497, "shear_modulus_gpa": 69.026, "electronic_dielectric_constant": 3.237, "hse06_gap_between_levels_at_gamma_ev": 3.975, "failures": [], "structure_from_the_learned_potential": {"cubic_cell_side_angstrom": 10.498, "positions_angstrom": {"B": [[7.674, 5.847, 3.846], [6.992, 8.956, 7.784], [2.224, 8.998, 1.585], [5.782, 8.207, 5.76], [5.059, 5.913, 5.69], [3.898, 0.085, 1.204], [0.496, 7.292, 1.282], [3.408, 3.428, 4.949]], "N": [[1.629, 2.106, 10.224], [3.809, 2.464, 5.963], [2.192, 6.865, 7.275], [4.915, 7.261, 6.501], [5.473, 8.767, 4.356], [4.011, 3.46, 3.567], [3.216, 9.104, 7.73], [6.531, 6.112, 9.4], [0.424, 8.939, 8.479], [7.452, 10.185, 0.17], [8.593, 2.756, 6.092], [5.859, 9.062, 8.701], [10.25, 1.489, 4.14], [5.478, 1.237, 3.788], [2.83, 8.15, 4.76], [9.908, 0.408, 6.783], [1.511, 4.719, 8.876], [1.028, 3.195, 2.09], [5.836, 7.842, 1.021], [3.655, 1.509, 1.561], [10.016, 0.42, 9.81], [4.161, 6.1, 9.28], [4.483, 10.119, 10.439], [1.422, 7.982, 2.208], [9.981, 2.955, 8.538], [10.388, 4.14, 4.267], [8.275, 9.287, 8.263], [3.477, 9.493, 2.202], [8.378, 5.743, 5.084], [6.896, 9.713, 2.734], [4.891, 5.893, 4.353], [10.065, 5.175, 6.774], [0.587, 6.629, 4.693], [2.375, 5.456, 3.016]], "O": [[6.89, 8.568, 6.43], [9.369, 5.516, 9.307], [10.174, 8.094, 0.485], [3.373, 0.13, 4.806], [2.423, 4.321, 5.354], [2.734, 4.396, 0.588], [0.471, 9.351, 4.177], [1.999, 7.326, 9.72], [1.306, 0.627, 2.246], [6.107, 2.828, 1.774], [4.835, 5.513, 1.591], [5.782, 0.27, 5.929], [7.395, 7.076, 3.263], [8.048, 0.313, 4.754], [0.44, 5.908, 1.231], [7.714, 1.435, 8.555], [4.355, 0.948, 8.014], [7.531, 3.964, 8.331], [9.593, 8.073, 6.317], [9.522, 10.265, 2.126], [7.326, 4.712, 3.166], [3.633, 3.253, 8.706], [8.784, 2.776, 2.313], [1.745, 1.619, 7.757], [1.793, 9.568, 0.355], [5.393, 5.051, 6.782], [7.731, 4.429, 0.541]], "Si": [[4.373, 9.982, 8.66], [9.754, 6.587, 5.797], [3.301, 2.098, 7.587], [9.214, 1.199, 5.516], [6.523, 10.472, 4.357], [7.843, 5.019, 9.538], [10.217, 2.893, 3.161], [0.535, 1.646, 8.943], [5.28, 6.333, 0.212], [9.717, 9.359, 7.304], [0.17, 0.138, 3.268], [10.393, 4.632, 8.355], [5.382, 6.082, 8.073], [1.313, 7.953, 3.955], [9.227, 4.263, 5.556], [8.04, 10.171, 1.694], [7.479, 3.683, 1.942], [1.928, 1.873, 1.411], [3.264, 7.867, 6.424], [5.964, 9.24, 10.432], [8.385, 0.154, 9.272], [2.407, 3.54, 9.732], [6.283, 8.115, 2.751], [4.588, 1.136, 5.254], [1.888, 8.24, 8.341], [4.111, 5.15, 3.099], [2.513, 6.073, 8.79], [1.345, 5.112, 4.386], [1.576, 4.792, 1.685], [3.773, 9.317, 3.932], [0.306, 9.372, 10.131], [4.818, 2.263, 2.628], [8.428, 2.7, 7.835]]}}, "structure_relaxed_by_dft": {"cubic_cell_side_angstrom": 10.489, "positions_angstrom": {"B": [[7.667, 5.85, 3.843], [7.0, 8.945, 7.771], [2.225, 8.986, 1.583], [5.783, 8.19, 5.757], [5.061, 5.9, 5.665], [3.894, 0.079, 1.201], [0.49, 7.288, 1.283], [3.408, 3.419, 4.933]], "N": [[1.624, 2.094, 10.213], [3.809, 2.46, 5.95], [2.181, 6.86, 7.281], [4.904, 7.255, 6.497], [5.472, 8.754, 4.354], [4.017, 3.459, 3.565], [3.218, 9.096, 7.726], [6.531, 6.124, 9.384], [0.432, 8.953, 8.485], [7.435, 10.182, 0.172], [8.572, 2.762, 6.081], [5.865, 9.073, 8.683], [10.24, 1.487, 4.139], [5.475, 1.226, 3.791], [2.83, 8.13, 4.755], [9.898, 0.432, 6.792], [1.503, 4.708, 8.878], [1.038, 3.191, 2.098], [5.832, 7.834, 1.016], [3.654, 1.503, 1.564], [9.993, 0.428, 9.814], [4.157, 6.069, 9.266], [4.465, 10.105, 10.426], [1.415, 7.978, 2.206], [9.958, 2.955, 8.526], [10.369, 4.138, 4.26], [8.279, 9.286, 8.254], [3.48, 9.475, 2.199], [8.363, 5.758, 5.088], [6.898, 9.705, 2.739], [4.919, 5.905, 4.324], [10.044, 5.18, 6.776], [0.581, 6.622, 4.693], [2.375, 5.462, 3.015]], "O": [[6.904, 8.527, 6.423], [9.365, 5.526, 9.306], [10.152, 8.098, 0.493], [3.368, 0.12, 4.804], [2.422, 4.319, 5.348], [2.734, 4.38, 0.59], [0.475, 9.343, 4.18], [2.0, 7.317, 9.731], [1.308, 0.625, 2.249], [6.115, 2.815, 1.778], [4.835, 5.5, 1.579], [5.779, 0.244, 5.936], [7.403, 7.071, 3.241], [8.048, 0.301, 4.761], [0.433, 5.9, 1.237], [7.688, 1.438, 8.548], [4.352, 0.954, 7.994], [7.525, 3.977, 8.323], [9.609, 8.084, 6.315], [9.517, 10.245, 2.132], [7.342, 4.703, 3.169], [3.632, 3.258, 8.691], [8.784, 2.763, 2.294], [1.74, 1.63, 7.746], [1.791, 9.565, 0.355], [5.4, 5.044, 6.76], [7.721, 4.439, 0.541]], "Si": [[4.375, 9.981, 8.647], [9.744, 6.594, 5.799], [3.299, 2.105, 7.569], [9.205, 1.207, 5.512], [6.522, 10.455, 4.354], [7.836, 5.034, 9.532], [10.21, 2.887, 3.155], [0.52, 1.642, 8.925], [5.272, 6.329, 0.207], [9.721, 9.366, 7.304], [0.17, 0.135, 3.269], [10.379, 4.631, 8.354], [5.378, 6.07, 8.063], [1.312, 7.941, 3.954], [9.208, 4.269, 5.55], [8.034, 10.174, 1.694], [7.478, 3.681, 1.939], [1.931, 1.87, 1.412], [3.251, 7.861, 6.419], [5.953, 9.227, 10.42], [8.363, 0.161, 9.271], [2.404, 3.526, 9.724], [6.282, 8.11, 2.748], [4.586, 1.12, 5.261], [1.89, 8.239, 8.353], [4.111, 5.15, 3.093], [2.505, 6.061, 8.791], [1.337, 5.106, 4.384], [1.576, 4.789, 1.687], [3.772, 9.297, 3.926], [0.296, 9.381, 10.138], [4.817, 2.257, 2.629], [8.405, 2.701, 7.824]]}}, "notes_on_the_results": {"known_limit": "Over the 6 cells of amorphous Si₈₁B₁₉ oxynitride with 55% N, 4 of the 46 B atoms have only two neighbours. The learned potential's fast quench often leaves such atoms, so boron's coordination here, and the properties that depend on it, needn't be a real glass's."}, "run_times": ["melt and quench on the learned potential PET-MAD-S 1.6 (with VASP's single points, to correct its pressure), 5 runs (97 to 102 atoms): 7,801 to 8,341 s each on 4 vCPUs (AMD EPYC).", "r²SCAN+rVV10 relaxation in VASP, 6 runs (97 to 102 atoms): 201 to 651 s each on 16 vCPUs (AMD EPYC, Intel Xeon).", "r²SCAN response to a field in VASP, 4 runs (97 to 102 atoms): 838 to 1,779 s each on 16 vCPUs (AMD EPYC).", "r²SCAN+rVV10 force constants in VASP, 4 runs (97 to 102 atoms): 229 to 517 s each on 16 vCPUs (AMD EPYC, Intel Xeon).", "r²SCAN+rVV10 elastic constants in VASP, 6 runs (97 to 102 atoms): 456 to 987 s each on 16 vCPUs (AMD EPYC, Intel Xeon).", "HSE06 levels in VASP, 4 runs (97 to 102 atoms): 104 to 179 s each on 16 vCPUs (AMD EPYC).", "r²SCAN optical spectrum in VASP, 4 runs (97 to 102 atoms): 259 to 570 s each on 16 vCPUs (AMD EPYC, Intel Xeon).", "melt and quench on the learned potential PET-MAD-S 1.6 (100 atoms): 8,391 s on 4 vCPUs (AMD EPYC)."]}